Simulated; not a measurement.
{"formula": "Sr2Rh4AgSb3", "space_group": "P-4m2", "property": "relaxed structure and formation energy", "method": {"name": "r²SCAN", "program": "dft", "known_error": "On compounds other than oxides and halides in our tests, it missed measured formation enthalpies by 0.06 eV per atom and volumes by 1.6% on average. Its competing phases and elements may have used any of our builds. Put on one zero, their energies agreed within 0.13 meV per atom in nine of ten, but about one magnetic run in fifty ended in another state."}, "notes": ["A learned potential took the relaxation's first steps, and DFT finished it. No distortion of lower symmetry was looked for, except any that an order of spins or orbitals brings, so the crystal may be unstable against one.", "The values with spin–orbit coupling rest on a further run, with no atom moved. All the others leave it out.", "The hull is built from a list of measured and predicted phases of these elements, in the same method. Most of those were relaxed by a learned potential and then loosely by DFT, which in a few left the potential's cell as it was.", "In our tests the cohesive energies of 22 transition metals missed by 0.4 eV per atom on average, and a compound carries its elements' errors in proportion.", "The states at the Fermi level are averaged over about 0.1 eV.", "A label such as Rh1 counts that element's sites, in the structure's order.", "The formation energy is relative to fcc Sr (ferromagnetic in r²SCAN, unlike the real metal; the moments lower that metal by about 8 meV per Sr atom), fcc Rh, fcc Ag and rhombohedral Sb.", "Our list of phases has no other structure of this formula, so none was compared."], "values": {"formation_energy_eV_per_atom": -0.658, "energy_above_hull_meV_per_atom": 7, "cohesive_energy_eV_per_atom": 4.24, "band_gap_eV": 0.0, "states_at_fermi_level_per_eV_per_atom": 0.64, "unenhanced_sommerfeld_coefficient_mJ_per_K2_per_mol_of_atoms": 1.51, "density_g_per_cm3": 8.17, "volume_Å3_per_atom": 21.54, "magnetic_order": "none", "formation_energy_with_spin_orbit_eV_per_atom": -0.655, "band_gap_with_spin_orbit_eV": 0.0, "states_at_fermi_level_with_spin_orbit_per_eV_per_atom": 0.64, "dimensions_of_bonding": 3, "is_polar": false, "nearest_neighbours_Å": {"Rh–Sb": 2.56, "Rh–Ag": 2.67, "Sr–Rh": 3.35}, "neighbours": {"Sr": "8 Rh (4 at 3.35 and 4 at 3.58 Å), 6 Sb (4 at 3.43 and 2 at 3.46 Å) and 2 Ag at 3.46 Å", "Rh1 and Rh2": "4 Sb at 2.64 Å, 4 Rh at 3.14 Å and 4 Sr at 3.58 Å", "Rh3": "3 Sb (1 at 2.56 and 2 at 2.67 Å), 2 Ag at 2.67 Å and 4 Sr at 3.35 Å", "Ag": "4 Rh at 2.67 Å, 4 Sb at 3.14 Å and 4 Sr at 3.46 Å [distorted cuboctahedron]", "Sb1": "4 Rh at 2.67 Å, 4 Ag at 3.14 Å and 4 Sr at 3.46 Å [distorted cuboctahedron]", "Sb2": "5 Rh (1 at 2.56 and 4 at 2.64 Å) and 4 Sr at 3.43 Å"}, "lowest_mixture_of_other_formulas": [{"formula": "SrRh3Sb2", "space_group": "C2/m", "share_of_atoms": 0.6, "formation_energy_eV_per_atom": -0.67, "structure_is_from": "Alexandria"}, {"formula": "SrAgSb", "space_group": "P6_3/mmc", "share_of_atoms": 0.3, "formation_energy_eV_per_atom": -0.879, "structure_is_by_analogy": true}, {"formula": "Rh", "share_of_atoms": 0.1}], "energy_above_that_mixture_meV_per_atom": 7}, "structure": {"cell": {"a": 4.439, "c": 10.933}, "sites": [["Sr", "2g", 0, 0.5, 0.2572], ["Rh", "1a", 0, 0, 0], ["Rh", "1b", 0.5, 0.5, 0], ["Rh", "2g", 0, 0.5, 0.6351], ["Ag", "1c", 0.5, 0.5, 0.5], ["Sb", "1d", 0, 0, 0.5], ["Sb", "2g", 0, 0.5, 0.8696]], "relaxed_in": "r²SCAN", "before_relaxation": {"source": "a calculated one from the Alexandria database", "space_group": "P-4m2", "cell": {"a": 4.434, "c": 11.171}, "sites": [["Sr", "2g", 0, 0.5, 0.2581], ["Rh", "1a", 0, 0, 0], ["Rh", "1b", 0.5, 0.5, 0], ["Rh", "2g", 0, 0.5, 0.6384], ["Ag", "1c", 0.5, 0.5, 0.5], ["Sb", "1d", 0, 0, 0.5], ["Sb", "2g", 0, 0.5, 0.8695]]}}, "notes_on_the_results": {"notes": ["No lower state came from starting with parallel or opposed spins."]}, "run_times": {"relaxation_and_ground_state": ["The learned potential PET-MAD, first guess at the structure, which DFT may not use (10 atoms): 11 s on 4 vCPUs (AMD EPYC).", "r²SCAN single point, 8 runs: from 12 s (10 atoms, 144 k-points, light settings) to 68 s (20 atoms, 72 k-points, spin-polarised, light settings) on 4 vCPUs (AMD EPYC), summing to 3.7 min.", "r²SCAN single point, 2 runs (20 atoms, 72 k-points, spin-polarised, light settings): 24 to 33 s each on 16 vCPUs (AMD EPYC).", "r²SCAN relaxation (10 atoms, 196 k-points, 5 steps): 12 s on 16 vCPUs (AMD EPYC).", "r²SCAN single point with band energies (10 atoms, 200 k-points, bands at 121 k-points): 20 s on 16 vCPUs (AMD EPYC).", "r²SCAN single point with density of states (10 atoms, 147 k-points, 1,176-point k-mesh for the density of states): 15 s on 16 vCPUs (AMD EPYC).", "r²SCAN+SOC single point with density of states (10 atoms, 147 k-points, 1,176-point k-mesh for the density of states): 52 s on 16 vCPUs (AMD EPYC).", "Together these used 57 vCPU-minutes."]}}